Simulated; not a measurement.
{"material": "amorphous Ti₀.₉Mg₀.₁O₁.₉ on InP", "family": "amorphous insulators on silicon, germanium and other cubic channels", "design": {"channel": "InP", "host": "Ti", "guest": "Mg", "share": 0.1, "nitrogen": 0}, "what": "one periodic stack of amorphous Ti₀.₉Mg₀.₁O₁.₉ and InP(001), with two interfaces", "formula": "In48Mg5Ti45O107P40", "method": "A stack is periodic, with two abrupt interfaces on InP(001), and has no native oxide, interlayer, hydrogen or fixed charge. Both of the channel's faces end in In. The insulator has just enough extra anions to take the electrons of the faces' cut bonds. The insulator was melted and quenched between the faces by the learned potential PET-MAD, with every mass set to 25 u, under restraints that keep the channel whole, its back bonds free of anions, the anions apart and the film unpolarised. Then r²SCAN relaxed it for up to about eight steps at one k-point, with the channel's inner planes held, and lined up the two sides by the potentials at their atoms. The insulator's edges are medians over 6 cells of the glass alone, which PET-MAD quenched and r²SCAN relaxed. They are from PBE0 with 1/ε∞ of exact exchange, in one snapshot of PET-MAD's zero-point and 300 K vibrations. The channel's edges are HSE06's at r²SCAN's lattice, with the valence edge raised as spin–orbit coupling raises r²SCAN's. The code is our DFT code, but for the channel's lattice and spin–orbit shift and the glass's ε∞, which are VASP's.", "check_against_measurements": {"summary": "This method failed its check, against internal photoemission from one group on 12 channels and photoemission from seven groups on silicon. Between channels, a change in the insulator's conduction edge over the channel's valence edge was 0.68 eV off (root mean square), where 0.5 was allowed and predicting no change gives 0.70. A change of insulator was 0.69 eV off for electrons, against 0.64, and 0.87 for holes, against 0.92. Without silica, both were about twice as far off as predicting no change. Against internal photoemission, the conduction edges of insulators other than silica lay 0.5 eV too low on silicon, on average, and 0.5 eV too high on germanium. Barriers for holes were 0.7 eV too high on average, and Al₂O₃'s and HfO₂'s on silicon 0.9 to 2.3 eV too high. Nine of the alloy channels weren't compared, SiGe among them. The channel's gap, which the barrier for electrons subtracts, is unchecked, as are the density, the permittivity and the bonds.", "properties": {}}, "caveats": ["The potential feels no long-range field, and it sets where the ions near the interface end up, and so the interface's dipole. Melting eight pairs again in r²SCAN moved their mean barriers by up to 0.7 eV, and the standard errors leave that out.", "A stack has a gap if r²SCAN gives it over 0.3 eV at its one k-point. The others are averaged in, and the mean is unsound if they are the majority.", "By our own rule, a cell is partly crystallised if its cations' strongest Bragg peak is over half a perfect crystal's. Glassy ones have 0.15 to 0.4 of it, and some lie between.", "The hybrid's gaps of these glasses can miss those of real films by about 2 eV either way. Silica's is 9.9 eV against a measured 8.9 (Afanas'ev and Stesmans, 2000)."], "this_stack": {"electron_barrier_ev": 1.0, "hole_barrier_ev": 2.321, "r2scan_gap_at_one_k_point_ev": 1.649}, "mean_of_all_stacks": {"electron_barrier_ev": 1.153, "hole_barrier_ev": 2.168, "percent_with_a_gap": 100.0}, "partly_crystallised": false, "strongest_bragg_peak_of_the_cations": 0.226, "mean_atom_of_the_channel_faces": {"bonds_to_insulator_anions": 2.438, "bonds_to_insulator_cations": 0.25, "bonds_along_the_face": 0.0, "share_with_under_four_bonds": 0.0}, "largest_force_left_ev_angstrom": 0.083, "quench_ps": 14.7, "structure_from_learned_potential": {"lattice_angstrom": [[11.81, 0.0, 0.0], [0.0, 11.81, 0.0], [0.0, 0.0, 31.797]], "sites_fractional": [["In", 0.9694, 0.9939, 0.4767], ["In", 0.2572, 0.2532, 0.4621], ["In", 0.0147, 0.5032, 0.4712], ["In", 0.2462, 0.7421, 0.4688], ["In", 0.4777, 0.942, 0.4703], ["In", 0.7543, 0.2693, 0.4628], ["In", 0.4818, 0.4857, 0.4567], ["In", 0.778, 0.7787, 0.4741], ["P", 0.1303, 0.3813, 0.4181], ["P", 0.376, 0.1056, 0.4246], ["P", 0.1175, 0.879, 0.4259], ["P", 0.3673, 0.6277, 0.4163], ["P", 0.6232, 0.379, 0.414], ["P", 0.8711, 0.126, 0.4189], ["P", 0.6291, 0.8667, 0.4194], ["P", 0.8766, 0.625, 0.4247], ["In", 0.0013, 0.249, 0.3741], ["In", 0.2435, 0.9956, 0.3743], ["In", 0.0007, 0.7496, 0.3751], ["In", 0.2485, 0.5006, 0.3697], ["In", 0.4965, 0.2407, 0.3732], ["In", 0.7459, 0.0021, 0.373], ["In", 0.5019, 0.7502, 0.3715], ["In", 0.7554, 0.5074, 0.3722], ["P", 0.125, 0.125, 0.325], ["P", 0.375, 0.375, 0.325], ["P", 0.125, 0.625, 0.325], ["P", 0.375, 0.875, 0.325], ["P", 0.625, 0.125, 0.325], ["P", 0.875, 0.375, 0.325], ["P", 0.625, 0.625, 0.325], ["P", 0.875, 0.875, 0.325], ["In", 0.0, 0.0, 0.2786], ["In", 0.25, 0.25, 0.2786], ["In", 0.0, 0.5, 0.2786], ["In", 0.25, 0.75, 0.2786], ["In", 0.5, 0.0, 0.2786], ["In", 0.75, 0.25, 0.2786], ["In", 0.5, 0.5, 0.2786], ["In", 0.75, 0.75, 0.2786], ["P", 0.125, 0.375, 0.2321], ["P", 0.375, 0.125, 0.2321], ["P", 0.125, 0.875, 0.2321], ["P", 0.375, 0.625, 0.2321], ["P", 0.625, 0.375, 0.2321], ["P", 0.875, 0.125, 0.2321], ["P", 0.625, 0.875, 0.2321], ["P", 0.875, 0.625, 0.2321], ["In", 0.0, 0.25, 0.1857], ["In", 0.25, 0.0, 0.1857], ["In", 0.0, 0.75, 0.1857], ["In", 0.25, 0.5, 0.1857], ["In", 0.5, 0.25, 0.1857], ["In", 0.75, 0.0, 0.1857], ["In", 0.5, 0.75, 0.1857], ["In", 0.75, 0.5, 0.1857], ["P", 0.125, 0.125, 0.1393], ["P", 0.375, 0.375, 0.1393], ["P", 0.125, 0.625, 0.1393], ["P", 0.375, 0.875, 0.1393], ["P", 0.625, 0.125, 0.1393], ["P", 0.875, 0.375, 0.1393], ["P", 0.625, 0.625, 0.1393], ["P", 0.875, 0.875, 0.1393], ["In", 0.0057, 0.9983, 0.0923], ["In", 0.2502, 0.2507, 0.0903], ["In", 0.9974, 0.5026, 0.0902], ["In", 0.2458, 0.7522, 0.0911], ["In", 0.4984, 0.004, 0.0949], ["In", 0.7465, 0.2547, 0.093], ["In", 0.4988, 0.4975, 0.0926], ["In", 0.7558, 0.7413, 0.0937], ["P", 0.1222, 0.3753, 0.0427], ["P", 0.386, 0.1286, 0.0453], ["P", 0.1253, 0.8783, 0.0425], ["P", 0.3761, 0.6229, 0.046], ["P", 0.6242, 0.3807, 0.0429], ["P", 0.8732, 0.1248, 0.0493], ["P", 0.6241, 0.8707, 0.0554], ["P", 0.8708, 0.6254, 0.0413], ["In", 0.9654, 0.27, 0.0028], ["In", 0.2798, 0.9817, 0.0002], ["In", 0.9888, 0.7651, 0.993], ["In", 0.2374, 0.5204, 0.9995], ["In", 0.5431, 0.2164, 0.9993], ["In", 0.7653, 0.9716, 0.0107], ["In", 0.4937, 0.768, 0.006], ["In", 0.724, 0.5276, 0.993], ["O", 0.2116, 0.8667, 0.8185], ["Ti", 0.9776, 0.6488, 0.6509], ["O", 0.6873, 0.4351, 0.6582], ["O", 0.1575, 0.2265, 0.7932], ["Ti", 0.1752, 0.7141, 0.721], ["Mg", 0.4622, 0.0759, 0.5758], ["O", 0.685, 0.1118, 0.5769], ["O", 0.7233, 0.5394, 0.5834], ["O", 0.4594, 0.4178, 0.8824], ["O", 0.011, 0.0594, 0.6893], ["O", 0.6184, 0.6382, 0.6742], ["Ti", 0.1054, 0.5889, 0.9244], ["O", 0.1542, 0.8147, 0.551], ["O", 0.2027, 0.7936, 0.6625], ["O", 0.7836, 0.9462, 0.6705], ["Ti", 0.0724, 0.1636, 0.6368], ["O", 0.0209, 0.7369, 0.9234], ["Ti", 0.3251, 0.9645, 0.8367], ["Ti", 0.4233, 0.3874, 0.5479], ["Ti", 0.9284, 0.817, 0.8882], ["O", 0.0657, 0.0234, 0.5313], ["Mg", 0.8306, 0.9728, 0.7865], ["O", 0.7886, 0.1363, 0.914], ["O", 0.9637, 0.9663, 0.896], ["Ti", 0.6174, 0.3114, 0.6909], ["O", 0.4472, 0.0944, 0.7229], ["Ti", 0.8433, 0.819, 0.6961], ["O", 0.6039, 0.445, 0.7291], ["O", 0.1882, 0.3055, 0.8923], ["O", 0.22, 0.4494, 0.8138], ["Ti", 0.746, 0.3276, 0.9245], ["Ti", 0.2269, 0.3331, 0.7625], ["O", 0.482, 0.2694, 0.6711], ["O", 0.136, 0.6026, 0.8651], ["O", 0.4501, 0.8212, 0.6792], ["O", 0.6352, 0.6921, 0.973], ["Ti", 0.6495, 0.0659, 0.9219], ["Ti", 0.1095, 0.5536, 0.8141], ["O", 0.7891, 0.9526, 0.4971], ["O", 0.7805, 0.9572, 0.8499], ["O", 0.5311, 0.6884, 0.7545], ["O", 0.2673, 0.2462, 0.7172], ["O", 0.7471, 0.4001, 0.5084], ["O", 0.6317, 0.9073, 0.9106], ["Ti", 0.9335, 0.3972, 0.7587], ["O", 0.6432, 0.1536, 0.4876], ["O", 0.9644, 0.4733, 0.813], ["O", 0.4813, 0.5438, 0.5201], ["O", 0.3715, 0.0702, 0.8002], ["Ti", 0.2524, 0.1634, 0.9106], ["O", 0.4197, 0.5638, 0.6666], ["Ti", 0.5257, 0.3836, 0.7779], ["O", 0.7417, 0.6144, 0.7563], ["O", 0.0598, 0.1725, 0.4701], ["O", 0.3907, 0.3616, 0.49], ["O", 0.2838, 0.6255, 0.5984], ["O", 0.0275, 0.4607, 0.9224], ["O", 0.9239, 0.5803, 0.5351], ["Ti", 0.7194, 0.5479, 0.7047], ["Ti", 0.4645, 0.6842, 0.7026], ["O", 0.2915, 0.3983, 0.5763], ["O", 0.9846, 0.8175, 0.6721], ["Ti", 0.6326, 0.6489, 0.7944], ["O", 0.2513, 0.5249, 0.9332], ["Ti", 0.5893, 0.5041, 0.8762], ["Ti", 0.168, 0.9724, 0.5666], ["O", 0.7349, 0.5581, 0.8449], ["Ti", 0.8382, 0.0842, 0.6839], ["O", 0.2354, 0.1975, 0.6353], ["O", 0.6677, 0.3523, 0.8663], ["O", 0.8592, 0.8705, 0.9739], ["O", 0.0436, 0.6979, 0.6003], ["O", 0.0854, 0.6074, 0.6905], ["O", 0.5624, 0.6493, 0.8917], ["O", 0.54, 0.6828, 0.589], ["O", 0.8627, 0.8427, 0.7491], ["O", 0.6042, 0.2443, 0.7491], ["O", 0.2522, 0.0396, 0.8777], ["Ti", 0.0789, 0.8482, 0.7948], ["Ti", 0.6039, 0.5617, 0.6172], ["Ti", 0.8122, 0.4315, 0.8392], ["O", 0.0133, 0.1785, 0.8603], ["Ti", 0.5127, 0.694, 0.5322], ["O", 0.9807, 0.7916, 0.8352], ["O", 0.8773, 0.1605, 0.5309], ["O", 0.3157, 0.6782, 0.7272], ["O", 0.8187, 0.3453, 0.9747], ["Mg", 0.2869, 0.4399, 0.8783], ["O", 0.8635, 0.4452, 0.7116], ["O", 0.4288, 0.0487, 0.637], ["O", 0.7956, 0.7347, 0.9009], ["O", 0.0229, 0.2945, 0.6659], ["O", 0.3895, 0.8711, 0.9746], ["O", 0.9717, 0.4964, 0.6394], ["O", 0.8342, 0.6623, 0.676], ["Ti", 0.6117, 0.9256, 0.8418], ["Ti", 0.6832, 0.0472, 0.5224], ["O", 0.459, 0.9014, 0.8508], ["O", 0.1134, 0.6772, 0.7759], ["O", 0.8711, 0.3493, 0.8857], ["O", 0.8051, 0.076, 0.7376], ["O", 0.605, 0.2446, 0.9352], ["O", 0.081, 0.2124, 0.5829], ["O", 0.6433, 0.7211, 0.5095], ["O", 0.2876, 0.0745, 0.5614], ["Ti", 0.1057, 0.9396, 0.6811], ["O", 0.6298, 0.0655, 0.9802], ["Ti", 0.0186, 0.1538, 0.8024], ["O", 0.4018, 0.7911, 0.5009], ["O", 0.0979, 0.4196, 0.7396], ["O", 0.577, 0.1015, 0.8738], ["Ti", 0.8761, 0.0729, 0.8714], ["O", 0.8519, 0.1338, 0.8161], ["O", 0.6801, 0.4729, 0.9313], ["O", 0.1966, 0.2596, 0.5231], ["O", 0.5032, 0.2551, 0.8175], ["O", 0.308, 0.8735, 0.5997], ["O", 0.1052, 0.6279, 0.9832], ["O", 0.426, 0.2393, 0.5646], ["O", 0.9436, 0.8003, 0.5062], ["O", 0.2312, 0.1137, 0.9619], ["O", 0.8339, 0.3374, 0.5906], ["O", 0.1079, 0.9935, 0.6204], ["Mg", 0.8516, 0.3652, 0.6529], ["Ti", 0.0855, 0.4364, 0.6776], ["Ti", 0.0228, 0.7031, 0.5364], ["Ti", 0.0327, 0.2264, 0.5206], ["O", 0.1258, 0.8628, 0.7351], ["O", 0.7862, 0.3697, 0.7884], ["Ti", 0.031, 0.3097, 0.9011], ["O", 0.9509, 0.2485, 0.7591], ["O", 0.2219, 0.4394, 0.6564], ["O", 0.6087, 0.0174, 0.7929], ["Ti", 0.5021, 0.1192, 0.7754], ["Ti", 0.5202, 0.2581, 0.8764], ["O", 0.019, 0.9994, 0.7945], ["Ti", 0.256, 0.2278, 0.5763], ["Ti", 0.8265, 0.456, 0.5498], ["O", 0.6464, 0.7861, 0.8221], ["O", 0.3844, 0.3828, 0.7641], ["Ti", 0.3626, 0.1635, 0.6826], ["O", 0.5397, 0.9841, 0.5302], ["O", 0.7489, 0.2254, 0.6769], ["O", 0.1249, 0.6333, 0.4984], ["Ti", 0.6568, 0.7498, 0.919], ["O", 0.0185, 0.2233, 0.9444], ["O", 0.2533, 0.0053, 0.6854], ["O", 0.489, 0.4585, 0.5988], ["Mg", 0.7662, 0.2091, 0.7705], ["Ti", 0.341, 0.5014, 0.6253], ["O", 0.5492, 0.5128, 0.8131], ["Ti", 0.2052, 0.7516, 0.605], ["O", 0.3975, 0.2128, 0.9065], ["Ti", 0.8209, 0.1831, 0.5827], ["Ti", 0.3557, 0.9215, 0.6528], ["O", 0.9056, 0.1284, 0.6256], ["O", 0.9751, 0.3711, 0.5142]]}, "structure_after_r2scan": {"lattice_angstrom": [[11.81, 0.0, 0.0], [0.0, 11.81, 0.0], [0.0, 0.0, 31.797]], "sites_fractional": [["In", 0.9686, 0.9956, 0.4755], ["In", 0.2584, 0.251, 0.4604], ["In", 0.0164, 0.5024, 0.4691], ["In", 0.2455, 0.7435, 0.4689], ["In", 0.4785, 0.9398, 0.4693], ["In", 0.7525, 0.2682, 0.4615], ["In", 0.4806, 0.4879, 0.4554], ["In", 0.7785, 0.7783, 0.4727], ["P", 0.1316, 0.3802, 0.417], ["P", 0.3786, 0.103, 0.4241], ["P", 0.1173, 0.8801, 0.4259], ["P", 0.3654, 0.6302, 0.4157], ["P", 0.6227, 0.38, 0.4134], ["P", 0.8707, 0.1261, 0.4187], ["P", 0.6301, 0.8658, 0.4188], ["P", 0.8765, 0.6241, 0.4243], ["In", 0.001, 0.2484, 0.3737], ["In", 0.2434, 0.9953, 0.3742], ["In", 0.0013, 0.7494, 0.3753], ["In", 0.249, 0.5012, 0.3693], ["In", 0.4963, 0.2402, 0.3733], ["In", 0.7454, 0.0021, 0.3728], ["In", 0.5022, 0.7505, 0.3712], ["In", 0.7558, 0.5075, 0.3717], ["P", 0.125, 0.125, 0.325], ["P", 0.375, 0.375, 0.325], ["P", 0.125, 0.625, 0.325], ["P", 0.375, 0.875, 0.325], ["P", 0.625, 0.125, 0.325], ["P", 0.875, 0.375, 0.325], ["P", 0.625, 0.625, 0.325], ["P", 0.875, 0.875, 0.325], ["In", 0.0, 0.0, 0.2786], ["In", 0.25, 0.25, 0.2786], ["In", 0.0, 0.5, 0.2786], ["In", 0.25, 0.75, 0.2786], ["In", 0.5, 0.0, 0.2786], ["In", 0.75, 0.25, 0.2786], ["In", 0.5, 0.5, 0.2786], ["In", 0.75, 0.75, 0.2786], ["P", 0.125, 0.375, 0.2321], ["P", 0.375, 0.125, 0.2321], ["P", 0.125, 0.875, 0.2321], ["P", 0.375, 0.625, 0.2321], ["P", 0.625, 0.375, 0.2321], ["P", 0.875, 0.125, 0.2321], ["P", 0.625, 0.875, 0.2321], ["P", 0.875, 0.625, 0.2321], ["In", 0.0, 0.25, 0.1857], ["In", 0.25, 0.0, 0.1857], ["In", 0.0, 0.75, 0.1857], ["In", 0.25, 0.5, 0.1857], ["In", 0.5, 0.25, 0.1857], ["In", 0.75, 0.0, 0.1857], ["In", 0.5, 0.75, 0.1857], ["In", 0.75, 0.5, 0.1857], ["P", 0.125, 0.125, 0.1393], ["P", 0.375, 0.375, 0.1393], ["P", 0.125, 0.625, 0.1393], ["P", 0.375, 0.875, 0.1393], ["P", 0.625, 0.125, 0.1393], ["P", 0.875, 0.375, 0.1393], ["P", 0.625, 0.625, 0.1393], ["P", 0.875, 0.875, 0.1393], ["In", 0.0056, 0.9986, 0.092], ["In", 0.2511, 0.2494, 0.0905], ["In", 0.9981, 0.502, 0.0898], ["In", 0.2466, 0.7518, 0.0907], ["In", 0.4995, 0.0033, 0.0943], ["In", 0.7471, 0.2542, 0.0924], ["In", 0.5, 0.4965, 0.0924], ["In", 0.7565, 0.7406, 0.0932], ["P", 0.1236, 0.3741, 0.0419], ["P", 0.3876, 0.1292, 0.0442], ["P", 0.1275, 0.8798, 0.0415], ["P", 0.379, 0.6238, 0.0452], ["P", 0.625, 0.3813, 0.0414], ["P", 0.8734, 0.1245, 0.0476], ["P", 0.6261, 0.871, 0.0538], ["P", 0.8732, 0.626, 0.04], ["In", 0.9661, 0.2711, 0.0016], ["In", 0.2845, 0.9813, 0.999], ["In", 0.9921, 0.7657, 0.9921], ["In", 0.2397, 0.5194, 0.9994], ["In", 0.5455, 0.2159, 0.998], ["In", 0.7678, 0.9699, 0.0083], ["In", 0.4963, 0.7682, 0.0041], ["In", 0.7259, 0.5272, 0.9919], ["O", 0.221, 0.8658, 0.8153], ["Ti", 0.9807, 0.6472, 0.6487], ["O", 0.6908, 0.4342, 0.6564], ["O", 0.1626, 0.2262, 0.7911], ["Ti", 0.1785, 0.7119, 0.719], ["Mg", 0.458, 0.0716, 0.5737], ["O", 0.6919, 0.1107, 0.5754], ["O", 0.7251, 0.5385, 0.5821], ["O", 0.4638, 0.4194, 0.8797], ["O", 0.0155, 0.0589, 0.6877], ["O", 0.6232, 0.6377, 0.6723], ["Ti", 0.1124, 0.5886, 0.9239], ["O", 0.1589, 0.8129, 0.5488], ["O", 0.2073, 0.7936, 0.6605], ["O", 0.7889, 0.9453, 0.6689], ["Ti", 0.0762, 0.1634, 0.635], ["O", 0.0281, 0.7372, 0.9218], ["Ti", 0.3313, 0.965, 0.8351], ["Ti", 0.4267, 0.3843, 0.5456], ["Ti", 0.9356, 0.8154, 0.8871], ["O", 0.0672, 0.022, 0.5299], ["Mg", 0.8408, 0.973, 0.7846], ["O", 0.7927, 0.1358, 0.9121], ["O", 0.9689, 0.9658, 0.8936], ["Ti", 0.6212, 0.3104, 0.689], ["O", 0.4514, 0.0948, 0.7212], ["Ti", 0.8494, 0.8189, 0.6946], ["O", 0.6091, 0.4439, 0.7271], ["O", 0.1916, 0.3074, 0.8906], ["O", 0.2229, 0.4492, 0.8109], ["Ti", 0.749, 0.3297, 0.9226], ["Ti", 0.2311, 0.3329, 0.7602], ["O", 0.4852, 0.269, 0.669], ["O", 0.1446, 0.6005, 0.864], ["O", 0.4544, 0.8187, 0.6767], ["O", 0.6387, 0.6917, 0.9707], ["Ti", 0.6537, 0.0658, 0.92], ["Ti", 0.1143, 0.5539, 0.8129], ["O", 0.7889, 0.9523, 0.496], ["O", 0.784, 0.9611, 0.8472], ["O", 0.5356, 0.6861, 0.7519], ["O", 0.2709, 0.2459, 0.715], ["O", 0.75, 0.3987, 0.5075], ["O", 0.6382, 0.9078, 0.908], ["Ti", 0.9376, 0.3968, 0.7571], ["O", 0.6425, 0.1518, 0.4869], ["O", 0.9696, 0.4733, 0.8108], ["O", 0.4816, 0.5437, 0.5186], ["O", 0.3736, 0.072, 0.7985], ["Ti", 0.2549, 0.1636, 0.9078], ["O", 0.4275, 0.5606, 0.6636], ["Ti", 0.5306, 0.3834, 0.776], ["O", 0.7468, 0.6141, 0.7544], ["O", 0.064, 0.1739, 0.4687], ["O", 0.3917, 0.3609, 0.4882], ["O", 0.2893, 0.6243, 0.5962], ["O", 0.0324, 0.4611, 0.9218], ["O", 0.9239, 0.5816, 0.5342], ["Ti", 0.7235, 0.5471, 0.7027], ["Ti", 0.4689, 0.6815, 0.7002], ["O", 0.2945, 0.3963, 0.5741], ["O", 0.99, 0.8169, 0.6703], ["Ti", 0.6378, 0.649, 0.7923], ["O", 0.2564, 0.5243, 0.9325], ["Ti", 0.594, 0.5061, 0.8743], ["Ti", 0.1696, 0.9707, 0.5648], ["O", 0.7398, 0.5588, 0.8425], ["Ti", 0.843, 0.0836, 0.6823], ["O", 0.2381, 0.1956, 0.6336], ["O", 0.6726, 0.3534, 0.8641], ["O", 0.8622, 0.8694, 0.9709], ["O", 0.0484, 0.6977, 0.5987], ["O", 0.0889, 0.6064, 0.6883], ["O", 0.5697, 0.6528, 0.8881], ["O", 0.5398, 0.6807, 0.5878], ["O", 0.8718, 0.8421, 0.7475], ["O", 0.6092, 0.2442, 0.7469], ["O", 0.2526, 0.0396, 0.8746], ["Ti", 0.0858, 0.8473, 0.7933], ["Ti", 0.605, 0.561, 0.6156], ["Ti", 0.8167, 0.4316, 0.8373], ["O", 0.0193, 0.1787, 0.8591], ["Ti", 0.5126, 0.6934, 0.5309], ["O", 0.9878, 0.7908, 0.8338], ["O", 0.883, 0.161, 0.5288], ["O", 0.3189, 0.6728, 0.7236], ["O", 0.8218, 0.3481, 0.9723], ["Mg", 0.29, 0.4422, 0.8772], ["O", 0.8672, 0.4447, 0.7097], ["O", 0.4306, 0.0472, 0.6353], ["O", 0.8016, 0.734, 0.8985], ["O", 0.0258, 0.2939, 0.6636], ["O", 0.3921, 0.8702, 0.9719], ["O", 0.975, 0.4955, 0.6374], ["O", 0.8386, 0.6629, 0.6742], ["Ti", 0.6175, 0.9277, 0.8391], ["Ti", 0.6822, 0.0447, 0.5215], ["O", 0.4651, 0.9022, 0.8496], ["O", 0.1191, 0.6764, 0.774], ["O", 0.8755, 0.3499, 0.8839], ["O", 0.8113, 0.0759, 0.736], ["O", 0.6077, 0.2467, 0.9329], ["O", 0.0838, 0.2127, 0.5812], ["O", 0.6424, 0.7212, 0.5081], ["O", 0.2882, 0.0724, 0.5594], ["Ti", 0.1096, 0.9385, 0.6796], ["O", 0.6326, 0.0668, 0.9778], ["Ti", 0.0237, 0.1539, 0.8011], ["O", 0.4026, 0.7907, 0.4999], ["O", 0.1019, 0.4176, 0.7367], ["O", 0.582, 0.1033, 0.8716], ["Ti", 0.8823, 0.0737, 0.8698], ["O", 0.859, 0.1352, 0.8142], ["O", 0.6833, 0.4751, 0.9288], ["O", 0.1992, 0.2583, 0.5215], ["O", 0.5097, 0.2552, 0.8152], ["O", 0.3125, 0.872, 0.5977], ["O", 0.1093, 0.6282, 0.9819], ["O", 0.4265, 0.2357, 0.5622], ["O", 0.9461, 0.7994, 0.5041], ["O", 0.2396, 0.1125, 0.9588], ["O", 0.8372, 0.3366, 0.5893], ["O", 0.1115, 0.9927, 0.6188], ["Mg", 0.855, 0.3643, 0.6514], ["Ti", 0.0895, 0.4353, 0.6755], ["Ti", 0.024, 0.7022, 0.5347], ["Ti", 0.0358, 0.2284, 0.5189], ["O", 0.1303, 0.8613, 0.7332], ["O", 0.7903, 0.3695, 0.7864], ["Ti", 0.0349, 0.3113, 0.9002], ["O", 0.9563, 0.2486, 0.7573], ["O", 0.226, 0.4382, 0.6539], ["O", 0.6132, 0.0205, 0.7906], ["Ti", 0.5051, 0.1206, 0.774], ["Ti", 0.5252, 0.259, 0.8746], ["O", 0.0245, 0.9987, 0.7929], ["Ti", 0.2583, 0.228, 0.5745], ["Ti", 0.8287, 0.4558, 0.5486], ["O", 0.6521, 0.7889, 0.8184], ["O", 0.3896, 0.3818, 0.7613], ["Ti", 0.3668, 0.1623, 0.6807], ["O", 0.5396, 0.9816, 0.5295], ["O", 0.7539, 0.2251, 0.6753], ["O", 0.1249, 0.6315, 0.4969], ["Ti", 0.6633, 0.7507, 0.9175], ["O", 0.0235, 0.2241, 0.9433], ["O", 0.2575, 0.0039, 0.684], ["O", 0.4923, 0.4556, 0.5961], ["Mg", 0.7703, 0.2084, 0.769], ["Ti", 0.3455, 0.499, 0.6227], ["O", 0.5546, 0.5133, 0.8107], ["Ti", 0.2101, 0.7505, 0.6032], ["O", 0.3998, 0.2134, 0.9024], ["Ti", 0.8267, 0.1825, 0.5807], ["Ti", 0.3581, 0.9193, 0.6511], ["O", 0.9101, 0.1263, 0.6238], ["O", 0.9781, 0.373, 0.513]]}, "definitions": "The barrier for holes is the channel's valence edge less the insulator's, and that for electrons is the insulator's conduction edge less the channel's. By our own rule, the glass's valence edge passes over one filled level for every 20 anions, which in oxides usually puts it 0.2 to 0.7 eV under the highest, and with nitrogen can put it further. Its conduction edge passes over up to as many empty levels that are spread over fewer than ten atoms.", "run_times": ["r²SCAN and HSE06 on the channel's crystal in our DFT code (8 atoms): 28 s on 16 vCPUs (AMD EPYC).", "melt, quench and vibrations of the glass with PET-MAD, 6 runs (107 atoms): 1,479 to 1,655 s each on 4 vCPUs (Intel Xeon).", "r²SCAN relaxation of the glass in our DFT code, 6 runs (107 atoms): 259 to 1,138 s each on 16 vCPUs (Intel Xeon).", "levels of the glass in our DFT code, once with HSE06 and twice with dielectric-dependent PBE0, 6 runs (107 atoms): 349 to 669 s each on 16 vCPUs (AMD EPYC, Intel Xeon).", "melt and quench of the insulator on the channel with PET-MAD, 10 runs (245 atoms): 713 to 1,335 s each on 16 vCPUs (AMD EPYC, Intel Xeon).", "r²SCAN relaxation of the stack in our DFT code, 10 runs (245 atoms): 206 to 483 s each on 16 vCPUs (AMD EPYC, Intel Xeon)."]}